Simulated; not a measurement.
{"material": "amorphous In₄₆Al₃₅Sn₁₁Zn₈ oxide", "nominal_atomic_percent": {"Al": 13.92, "In": 18.29, "O": 60.24, "Sn": 4.37, "Zn": 3.18}, "how_its_cells_were_made": "The learned potential PET-MAD-S 1.6 cooled 6 melts of about 99 atoms (starting temperature 3400 to 3700 K) at 76 to 82 K/ps, with its pressure corrected to DFT's, to 45% of their starting temperature, and then to 300 K in a few ps. VASP, in r²SCAN+rVV10 without spin, then relaxed each glass's atoms and volume at 0 K. Springs kept the hot anions from pairing. So fast a quench leaves more disorder than a real glass has, and the composition may really crystallise or unmix.", "cell": "Number 5 of 6. One cell's values scatter about the glass's.", "atoms_in_the_cell": {"Al": 14, "In": 18, "O": 61, "Sn": 5, "Zn": 3}, "structure": {"method": "A learned potential's quench, last relaxed in r²SCAN+rVV10 by our DFT code.", "cubic_cell_side_angstrom": 10.737, "positions_angstrom": {"Al": [[6.07, 6.08, 5.2], [3.23, 8.38, 2.67], [3.29, 0.66, 2.0], [10.08, 4.53, 0.21], [6.97, 8.89, 8.21], [3.55, 3.51, 1.03], [2.15, 6.24, 0.51], [1.73, 3.93, 3.71], [7.2, 0.05, 0.29], [8.75, 7.51, 5.46], [4.84, 0.34, 7.96], [1.4, 10.2, 3.95], [7.66, 1.2, 8.32], [2.41, 5.0, 8.93]], "In": [[10.5, 2.91, 8.38], [8.09, 5.32, 2.92], [7.67, 3.21, 5.78], [10.37, 2.15, 4.52], [8.37, 7.83, 0.2], [4.87, 3.37, 3.73], [7.59, 1.37, 3.31], [2.39, 0.7, 9.68], [0.32, 6.82, 2.86], [9.89, 10.24, 9.63], [6.98, 3.2, 0.33], [0.41, 1.74, 1.45], [3.85, 8.73, 6.1], [10.68, 5.21, 6.01], [8.01, 5.64, 8.32], [2.8, 2.25, 6.62], [5.44, 3.89, 7.91], [3.02, 5.62, 6.2]], "O": [[6.25, 4.9, 3.91], [10.2, 8.15, 9.8], [3.0, 1.86, 0.71], [0.24, 9.64, 7.76], [4.36, 2.12, 8.07], [0.34, 3.35, 2.83], [3.9, 5.23, 8.11], [6.72, 1.33, 1.5], [6.45, 4.74, 9.63], [7.33, 2.87, 7.76], [1.75, 0.74, 2.81], [4.1, 3.8, 5.71], [8.5, 3.26, 3.87], [6.17, 9.26, 0.69], [7.53, 9.85, 3.27], [4.66, 7.47, 2.95], [8.77, 9.96, 0.8], [7.61, 1.58, 10.02], [1.64, 6.45, 9.54], [7.33, 7.41, 9.16], [9.22, 7.63, 2.12], [0.04, 2.97, 10.55], [3.11, 3.98, 2.68], [4.61, 6.82, 5.71], [7.7, 10.06, 9.3], [0.43, 5.66, 1.03], [0.58, 0.31, 5.25], [6.94, 6.73, 1.54], [2.75, 4.58, 10.64], [2.8, 9.18, 4.22], [3.72, 0.15, 6.52], [8.01, 8.88, 6.73], [9.42, 0.96, 7.99], [9.6, 4.73, 9.21], [1.6, 2.83, 5.06], [5.16, 8.99, 8.17], [8.54, 0.82, 5.38], [6.8, 5.17, 6.57], [9.68, 0.87, 2.82], [9.81, 3.35, 6.34], [9.59, 6.1, 4.28], [9.68, 8.88, 4.83], [2.21, 7.11, 2.04], [6.48, 0.35, 7.34], [6.18, 2.0, 4.8], [4.33, 1.39, 3.16], [8.55, 4.38, 1.12], [2.5, 9.25, 9.43], [1.53, 1.8, 8.19], [2.15, 7.54, 6.87], [4.0, 7.04, 0.05], [5.46, 9.49, 4.8], [5.24, 3.94, 1.22], [0.62, 9.05, 2.86], [4.49, 0.18, 9.73], [9.37, 6.57, 6.86], [3.53, 9.71, 1.48], [0.67, 0.27, 0.02], [1.39, 4.53, 7.53], [7.22, 7.26, 4.53], [1.51, 5.51, 4.57]], "Sn": [[1.13, 8.06, 8.56], [9.8, 10.28, 6.33], [6.34, 8.32, 2.82], [9.46, 9.56, 2.72], [4.36, 8.96, 10.32]], "Zn": [[7.01, 10.22, 5.59], [5.53, 5.87, 0.35], [4.71, 0.53, 4.78]]}}, "density": {"method": "The volume that VASP's r²SCAN+rVV10 gave after the learned potential's quench.", "known_error": "It was 4% from the measured density (root mean square) in 45 oxide glasses and dense films.", "g_per_cm3": 5.65}, "thermal_conductivity": {"method": "Calculated by the harmonic theory of Allen and Feldman, in r²SCAN+rVV10 without spin, by our plane-wave PAW DFT code. That relaxed the cell's atoms again at its volume, to 0.003 eV/Å, and found its force constants by perturbation theory, at 500 eV and Γ. They were interpolated to 4×4×4 wavevectors, with the long-ranged forces of the Born charges. A mode's diffusivity sums its couplings to the others by the heat flux, and we gave that sum's delta function a Gaussian's standard deviation of 1.1 meV, which is four spacings of the lower half of the modes. The modes have Bose–Einstein statistics, and the structure is frozen at every temperature. Anharmonicity, the long free paths of sound waves, any electrons' heat and a film's interfaces are left out.", "known_error": "It usually reads low, and it failed its check on films. For about 55 bulk oxide glasses at room temperature, it gave a median 0.8 of the measured value, and 0.65 to 1.1 for eight in ten. About a quarter of those were measured as diffusivities, which we multiplied by our own heat capacities. For 19 oxide and nitride films the median was 0.8 too, but that range was 0.5 to 1.6, and it predicted the changes between one laboratory's films no better than assuming none. In–Zn and In–Ga–Zn oxides read 0.45 to 0.75, and no oxide of Hf or Zr could be checked. Other temperatures are nearly unchecked, and the cold values can be much lower still, as Si₃N₄'s was at 100 K.", "at_300_k_w_per_m_k": 0.802, "along_x_y_and_z_at_300_k_w_per_m_k": [0.782, 0.784, 0.841], "by_temperature_w_per_m_k": {"100 K": 0.417, "150 K": 0.567, "200 K": 0.674, "250 K": 0.749, "300 K": 0.802, "400 K": 0.868, "500 K": 0.905, "600 K": 0.927}}, "dielectric_response": {"method": "Perturbation theory in r²SCAN+rVV10 by our DFT code, on a shifted 2×2×2 mesh, with the ions' part from the harmonic modes at Γ. One soft mode can dominate that part in a cell.", "known_error": "These weren't themselves checked against measurements. In 356 oxide cells both constants were a median 2% above those of a method in VASP, whose static constant erred by about 25% against measured oxides. That one was 1.6 to 1.8 times too high for five of nine films with much La or Zr, and only 0.4 to 0.6 of the four highest measured constants, those of Nb₂O₅, SrTa₂O₆, LaLuO₃ and a bismuth borate.", "electronic_dielectric_constant": 3.85, "static_dielectric_constant": 18.0, "mean_born_charges_e": {"Al": 2.79, "In": 3.25, "O": -2.03, "Sn": 3.97, "Zn": 2.11}}, "run_times": ["r²SCAN+rVV10 relaxation, perturbation theory with a field and Allen–Feldman sums in our DFT code (101 atoms): 541 s on 16 vCPUs (AMD EPYC)."]}